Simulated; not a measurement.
{"formula": "MnSb", "space_group": "P6_3/mmc", "property": "phonon-limited electrical resistivity", "method": {"name": "Harmonic phonons and their coupling to each spin's electrons by linear response in PBEsol, without spin–orbit coupling, and then the Boltzmann equation with the spins held in the ground state's order, whose result our own script scales to the converged plasma energies", "program": "dft", "known_error": "It leaves out magnons and disorder of the spins, and in our tests it gave 0.24 to 0.79 times the measured resistivities of seven magnets that are ordered at 300 K, and Fe's current a polarisation of 21%, against 77% measured in a film (arXiv:2412.20531)."}, "notes": ["The mesh of phonons stands for a supercell 12 Å wide.", "The resistivity that is given without an axis is the inverse of the conductivity's mean over directions, any mean free path is a mean too, and each plasma energy a root mean square.", "Magnons and disorder of the spins are left out. They add to the resistivity and mix the two spins' currents, the more so the nearer the ordering temperature is, which isn't calculated here.", "A magnet's phonons are interpolated plainly, with no correction from the mesh for the Fermi surface, which can put λ a fifth or more off.", "These numbers are for spins that are held in order, which can itself make directions differ. If the real crystal orders only below 300 K, or not at all, then at 300 K its current isn't polarised, and any disordered moments may scatter more than the phonons do.", "It's in PBEsol since we don't run r²SCAN's linear response on magnets.", "The remaining notes are on the crystal's structure and ground state.", "r²SCAN can give a metal moments that are too large, or that the real one lacks, and can choose the wrong order.", "r²SCAN's large moments on Mn made several metals' volumes over 5% too large in our tests."], "caution": "Some of these results are doubtful; see the notes after them.", "structure": {"cell": {"a": 4.147, "c": 5.804}, "sites": [["Mn", "2a", 0, 0, 0], ["Sb", "2c", "1/3", "2/3", 0.25]], "relaxed_in": "r²SCAN", "starting_structure": "a measured one from the Crystallography Open Database"}, "values": {"resistivity_300K_microohm_cm": 22, "resistivity_by_axis_300K_microohm_cm": {"a": 24, "c": 18}, "current_weighted_mean_free_path_300K_nm": 7.4, "currents_spin_polarisation_towards_the_majority_percent": 53, "largest_size_of_that_polarisation_along_any_direction_percent": 81, "carriers_by_spin": {"majority": {"plasma_energy_eV": 4.3, "states_at_fermi_level_per_eV_per_atom": 0.3, "electron_phonon_coupling_lambda": 0.48, "transport_electron_phonon_coupling": 0.47}, "minority": {"plasma_energy_eV": 2.0, "states_at_fermi_level_per_eV_per_atom": 0.49, "electron_phonon_coupling_lambda": 0.36, "transport_electron_phonon_coupling": 0.36}}}, "measured": ["The measured Curie temperature is 587 K, on a polycrystal (quoted by Taylor et al., arXiv:1504.07145, 2015).", "Measured on MnSb (P63/mmc): resistivity 93 μΩ cm (film, 16 nm, 295 K, Hall bar).", "Measured on MnSb (P63/mmc): resistivity 100 μΩ cm (film, 75 nm, 295 K, Hall bar)."], "ground_state": {"method": "r²SCAN", "program": "dft", "energy_above_hull_meV_per_atom": 0, "magnetic_order": "ferromagnetic"}, "notes_on_the_results": {"notes": ["The values aren't for the structure given, but for the one to which it relaxes again in PBEsol, where its volume is 13.1% smaller and its cell's proportions change by 2%. The moments within its atoms' spheres are 27% below the ground state's, and its net moment is 2.86 μB per formula unit, against the ground state's 3.72.", "The current is shared between the spins by Ziman's formula, as if only phonons scattered, and no collision flipped a spin. Its polarisation is then +53% in the mean over directions, and runs from +10% to +81% with the direction.", "Any mean free path isn't scaled to the converged plasma energies, and its convergence wasn't checked. With an eighth of the points on the mesh for the Fermi surface, the resistivity differs by up to 3%. For any spin that carries much of the current, the full mesh's density of states is within 3% of the converged one. The phonons' own mesh wasn't refined. The phonons were calculated directly at none of the wavevectors that would double the primitive cell, so an instability there could be missed.", "In PBEsol the crystal relaxed again to a volume 13% smaller than the ground state's. So a difference from a value for the structure given may be partly the structure's."]}, "run_times": {"this_property": ["PBEsol single point (4 atoms, 144 k-points, spin-polarised): 7 s on 4 vCPUs (Intel Xeon Platinum 8259CL).", "PBEsol relaxation, 2 runs (4 atoms, spin-polarised): 10 s (700 k-points, 4 steps) and 11 s (567 k-points, 7 steps) on 4 vCPUs.", "PBEsol relaxation (4 atoms, 3,468 k-points, spin-polarised, 5 steps): 13 s on 16 vCPUs (Intel Xeon).", "PBEsol DFPT electron–phonon coupling with its ground state and Boltzmann resistivity (4 atoms, 9×9×9 k-mesh, 3×3×3 q-mesh, 22×22×22 fine k- and q-mesh, spin-polarised): 7.3 min on 60 vCPUs (Intel Xeon).", "Together these used 7.4 vCPU-hours."]}}